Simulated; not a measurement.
{"step": "WO(C2H5)Cl3* → WOCl3* + C2H5*", "face": "W(110)", "about": "Part of a network of reactions for the thermal atomic layer deposition of W on itself. The slab was cut from the crystal at rev-vdW-DF2's lattice (a = 3.172 Å), and is 6.7 Å thick, with its lowest 50% of atoms held. In rev-vdW-DF2's tests of this slab with Cl, CO and an adatom, a finer k-mesh than the energies' moved an energy of adsorption by up to 0.04 eV (2.1%), a wider cell (where the site was the same) by 0.010 eV (0.5%), and more held layers by 0.02 eV (0.8%), where the percentages are of those energies' mean size.", "method": "Plane-wave PAW DFT in our DFT code. rev-vdW-DF2 made the structures and vibrations, from starts that learned potentials proposed, and r²SCAN+rVV10, optB88-vdW and RPBE are single points on those structures. optB88-vdW is close kin to rev-vdW-DF2, so their agreement shows little, and RPBE has no dispersion, so it binds large fragments too weakly. A star marks what is adsorbed. Each fragment is alone in its cell on a clean face, where a film that grows is crowded and rough. Energies are electronic, with no zero-point energy unless they say so. The slab is W64, with its lowest 32 atoms held, in a cell of 1.14 nm² by 25 Å, with a dipole correction. Its k-mesh is 3×3 for structures and 3×3 for energies, which are extrapolated from a Gaussian smearing of 0.2 eV. Each energy had a search for lower electronic states. rev-vdW-DF2's also tested for a magnet, and the other methods have spin only where it found one. Wavenumbers are with the slab held still, so by the reduced mass the stretch of a bond to one of its atoms is too low, by up to about half where that atom is much the lighter. Reactants and products are each at their lowest found, and apart, from runs that aren't among those timed here. Atoms count as bonded within 1.22 times the sum of their covalent radii plus 0.1 Å, and hollows of different stacking aren't told apart.", "search": "The learned potential PET-MAD began 54 scans and 120 guesses with the bonds half made, and refined the lowest, which it also tried at 72 other places. Another learned potential climbed from 32 copies of the lowest tops. DFT tried 2 of the lowest paths, and a lower one may exist. Moves between sites and conformers are taken to be faster than the step. One calculator jumped between all these structures, which is the likely cause of any warning on its trajectory's energy. This is a second and harder search, whose top is given in place of the first one's.", "known_errors": ["Against 15 barriers of small molecules on Ru, Rh, Ir and NiAl, derived from measurements (three are those of functionals that match molecular beams, one of them RPBE), the mean absolute error was 0.41 eV (46% of the mean size) in rev-vdW-DF2, 0.50 (55%) in r²SCAN+rVV10, 0.35 (39%) in optB88-vdW and 0.16 (18%) in RPBE. On average rev-vdW-DF2 put the 7 from the gas 0.56 eV (77%) too low, the 5 splittings on the surface 0.29 eV (31%) too low and the 3 recombinations 0.28 eV (22%) too high. In rev-vdW-DF2, 29 differences between them of over 0.2 eV (0.87 on average) were 58% off, and 86% had the right sign. So rev-vdW-DF2 missed our pass mark (0.2 eV and 25%, with differences under 50% off and 85% right in sign). RPBE met it. Trends between faces are barely tested. No measured case had a halogen, a precursor or a large ligand, or was on Mo or a silicide.", "In all 26 whole reactions that were checked against tabulated enthalpies (of metal halides, carbonyls and RuO₄), all four methods put the way from the gaseous precursor to the film too far uphill, by a mean 1.6 to 1.9 eV a molecule (47% to 57% of the mean size). Their spread doesn't show this error, and how it's shared among the steps is unknown.", "A random 162 steps were searched again on PET-MAD alone, about three times as hard and from another seed. In rev-vdW-DF2 its top was over 0.1 eV lower (about 14% of a typical barrier) in 24, and that much higher in 11. Only 10 of the lower ones were converged saddles that lead to the products, and those were at most 0.5 eV lower.", "As a test of the program alone, VASP made r²SCAN+rVV10 single points on the same structures for 1099 steps of smaller fragments without spin. Its barriers differed from our DFT code's by a mean 0.004 eV (0.6% of their mean size), and by at most 0.03."], "outcome": "The top is a saddle that was converged on DFT's forces, with a negative curvature along its mode. DFT relaxations from its two sides gave the structures before and after it. Those could stop at 0.05 eV/Å, so either may be a shelf and no true minimum.", "top_above_the_reactants_eV": {"r²SCAN+rVV10": 0.4, "optB88-vdW": 0.32, "RPBE": 0.3}, "reaction_energy_eV": {"rev-vdW-DF2": -1.01, "r²SCAN+rVV10": -1.06, "optB88-vdW": -0.97, "RPBE": -1.28, "range": "0.31 eV, 29% of their mean size (0.09 eV without RPBE)", "signs": "agree"}, "rates": {"about": "By transition-state theory, at kT/h over the highest in free energy of the top and the two sides, with no tunnelling, diffusion or count of equivalent paths. Where two fragments meet, a constant is per site, and is to be multiplied by both coverages. The adsorbate's atoms vibrate harmonically on a rigid slab, with imaginary modes and those under 50 cm⁻¹ raised to that, which understates the entropy of what is loosely bound.", "°C": [200, 300, 400], "forward": {"rev-vdW-DF2_zero_point_change_to_the_top_eV": 0.01, "rev-vdW-DF2_prefactor_over_the_top_at_300_°C_per_s": "1.2e+12", "log10_rate_constant_per_s": {"rev-vdW-DF2": [8.2, 8.9, 9.4], "r²SCAN+rVV10": [7.7, 8.5, 9.0], "optB88-vdW": [8.6, 9.2, 9.7], "RPBE": [8.8, 9.4, 9.8], "range": [1.1, 0.9, 0.8], "range_without_RPBE": [0.9, 0.7, 0.7]}}, "backward": {"rev-vdW-DF2_zero_point_change_to_the_top_eV": 0.0, "rev-vdW-DF2_prefactor_over_the_top_at_300_°C_per_s": "6.6e+12", "log10_rate_constant_per_s": {"rev-vdW-DF2": [-1.7, 0.9, 2.7], "r²SCAN+rVV10": [-2.8, 0.0, 1.9], "optB88-vdW": [-0.9, 1.5, 3.2], "RPBE": [-4.0, -1.1, 1.0], "range": [3.1, 2.6, 2.2], "range_without_RPBE": [1.9, 1.5, 1.3]}}}, "in_rev-vdW-DF2": {"apart": {"WO(C2H5)Cl3*": "W to 4 W; C to 1 W; H to 1 W; Cl to 2 W (×2); O to 3 W", "WOCl3*": "W to 4 W; Cl to 1 W (×2); O to 1 W", "C2H5*": "C to 3 W; H to 1 W (×3); C to 1 W"}, "along_the_path": {"before": {"eV_against_the_top_on_the_structures_mesh": -0.03, "parting_W1–C2_Å": 2.54, "bonded": "W to 4 W; C to 1 W; Cl to 1 W (×2); O to 3 W"}, "top": {"eV_against_the_top_on_the_structures_mesh": 0.0, "parting_W1–C2_Å": 2.87, "bonded": "W to 4 W; C to 1 W; H to 1 W; Cl to 1 W (×2); O to 3 W"}, "after": {"eV_against_the_top_on_the_structures_mesh": -0.6, "parting_W1–C2_Å": 3.8, "bonded": "W to 4 W; C to 3 W; H to 1 W (×2); C to 1 W; Cl to 1 W (×2); O to 3 W"}}, "at_the_top": {"bonds_to_the_slab_Å": {"W1–W(s)": [2.56, 2.83, 2.86, 3.12], "C2–W(s)": [2.27], "H7–W(s)": [2.14], "Cl10–W(s)": [2.52], "Cl11–W(s)": [2.46], "O12–W(s)": [2.1, 2.1, 2.3]}, "own_bonds_Å": {"C2–C5": 1.52, "W1–Cl9": 2.35, "W1–Cl10": 2.43, "W1–Cl11": 2.47, "W1–O12": 2.04}, "bader_charge_e": -1.85, "bader_charges_e": {"W1": 1.26, "C2": -0.31, "C5": -0.01, "Cl9": -0.54, "Cl10": -0.54, "Cl11": -0.53, "O12": -1.13}, "work_function_eV": {"clean": 5.02, "with_it": 5.09}, "d_band_centre_of_the_bonded_atoms_when_clean_eV": 0.0, "largest_move_of_a_slab_atom_Å": 0.18, "wavenumbers_cm-1": "95i 41 60 79 99 112 134 143 150 173 188 218 230 262 273 293 329 341 379 483 493 510 861 947 999 1152 1211 1303 1314 1382 1484 2537 2615 2836 2919 2992", "structure_Å": "W1 0.00 0.00 2.13; C2 -2.60 1.22 2.31; H3 -2.52 2.31 2.51; H4 -1.85 0.83 3.07; C5 -3.94 0.69 2.78; H6 -4.22 1.07 3.78; H7 -4.82 1.06 2.16; H8 -3.99 -0.41 2.81; Cl9 0.52 0.91 4.23; Cl10 -1.31 -1.99 2.59; Cl11 1.83 -1.59 2.59; O12 -0.20 1.89 1.38; W(s) -1.02 -1.71 0.11; W(s) -1.89 0.90 0.18; W(s) 1.74 -1.66 0.14; W(s) 0.97 0.92 -0.06; W(s) -4.63 0.91 0.03; W(s) -0.08 3.50 0.05"}}, "run_times": ["a search for a fragment's poses with the learned potential PET-MAD (76 atoms): 2,714 s on 16 vCPUs (AMD EPYC 9755).", "a search for a step's saddles with the learned potential PET-MAD (76 atoms): 4,864 s on 16 vCPUs (AMD EPYC 9755).", "rev-vdW-DF2 search for a saddle and its ends in our DFT code, with the learned potential PET-MAD choosing the steps, 2 runs (76 atoms): 376 to 1,654 s each on 16 vCPUs (AMD EPYC, Intel Xeon).", "rev-vdW-DF2 relaxation of a slab in our DFT code (64 atoms): 78 s on 16 vCPUs (Intel Xeon).", "rev-vdW-DF2 single point on a slab in our DFT code, with a search for lower electronic states, 3 runs (64 to 76 atoms): 122 to 580 s each on 16 vCPUs (AMD EPYC, Intel Xeon, Intel Xeon 6975P-C).", "r²SCAN+rVV10 single point on a slab in our DFT code, with a search for lower electronic states, 2 runs (64 to 76 atoms): 151 to 405 s each on 16 vCPUs (AMD EPYC, Intel Xeon 6975P-C).", "optB88-vdW single point on a slab in our DFT code, with a search for lower electronic states, 2 runs (64 to 76 atoms): 45 to 87 s each on 16 vCPUs (AMD EPYC, Intel Xeon 6975P-C).", "RPBE single point on a slab in our DFT code, with a search for lower electronic states, 2 runs (64 to 76 atoms): 29 to 98 s each on 16 vCPUs (AMD EPYC, AMD EPYC 9755).", "searches for saddles and their ends with a learned potential, and not DFT (76 atoms): 13 s on one shared H100.", "rev-vdW-DF2 force constants of an adsorbate by finite differences in our DFT code, 2 runs (76 atoms): 1,400 to 1,800 s each on 16 vCPUs (Intel Xeon 6975P-C)."]}